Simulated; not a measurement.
{"formula": "Mg(BF4)2", "space_group": "C2/c", "property": "band gap", "method": {"name": "HSE06, without phonons or spin–orbit coupling, but for the values that name the coupling", "program": "dft"}, "caution": "The crystal's structure or ground state is in some doubt; see the notes after the results.", "values": {"band_gap_eV": 10.64, "gap_type": "direct", "valence_top_at": "Γ", "conduction_bottom_at": "Γ", "least_direct_gap_eV": 10.64, "band_gap_with_spin_orbit_eV": 10.63}, "structure": {"cell": {"a": 12, "b": 6.31, "c": 8.956, "beta": 130.81}, "sites": [["Mg", "4e", 0, -0.006, 0.25], ["B", "8f", 0.0912, 0.2531, 0.5366], ["F", "8f", 0.0532, 0.2314, 0.1507], ["F", "8f", 0.0832, 0.2154, 0.6865], ["F", "8f", 0.1657, 0.0783, 0.533], ["F", "8f", 0.1531, 0.4409, 0.5605]], "relaxed_in": "r²SCAN+rVV10", "starting_structure": "a calculated one from the Alexandria database"}, "ground_state": {"method": "r²SCAN+rVV10", "program": "dft", "energy_above_hull_meV_per_atom": 65, "band_gap_eV": 9.11, "magnetic_order": "none"}, "notes_on_the_results": {"notes": ["The gap with spin–orbit coupling is HSE06's, less the 0.01 eV that the coupling takes from the gap in r²SCAN on this structure.", "The remaining notes are on the crystal's structure and ground state.", "The crystal's relaxation moved far from the starting structure.", "The crystal lies 65 meV per atom above another structure of this formula, one built by analogy with a form of BaB₂F₈, in space group P-3m1."], "on_the_method": {"known_error": "In our tests on 19 halides to which it gave over 6 eV, HSE06 was 2 eV narrower than the measured gap on average."}}, "run_times": {"this_property": ["HSE06 single point with band energies (22 atoms, 3×3×3 k-mesh, bands at 6 k-points): 16 s on 16 vCPUs (AMD EPYC).", "r²SCAN single point (22 atoms, 45 k-points): 8 s on 4 vCPUs (AMD EPYC).", "r²SCAN single point (22 atoms, 160 k-points): 8 s on 16 vCPUs (AMD EPYC).", "r²SCAN single point with band energies (22 atoms, 45 k-points, bands at 106 k-points): 10 s on 16 vCPUs (AMD EPYC).", "r²SCAN single point with band energies (22 atoms, 45 k-points, bands at 16 k-points): 14 s on 4 vCPUs (AMD EPYC).", "r²SCAN+SOC single point with band energies (22 atoms, 45 k-points, with a search for the band edges over many further k-points): 17 s on 16 vCPUs (AMD EPYC).", "Together these used 15 vCPU-minutes.", "Of these, the runs added for a study of the band edges with spin–orbit coupling (methods run: r²SCAN, r²SCAN+SOC) used 11 vCPU-minutes.", "A calculation may also rest on runs that weren't added for it."]}}